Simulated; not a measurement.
{"series": "Loss of NHtBu from Si(NHtBu)Z3 as a radical, in the gas", "what_changes": "the ligand Z, which stays", "about": "These values are gathered from the members' own records, and the series may have further members that aren't given here. A pair of members is compared in the methods that have both. The methods disagree on it if two put it in opposite orders, each by more than any stated margin, and it's otherwise too close to tell if one is within that margin. Signs are counted likewise. A percentage is null where the mean size is within the margin. Agreement between methods doesn't show that they're right.", "quantities": [{"quantity": "the reaction's enthalpy at 298 K, in kJ/mol", "methods_and_checks": ["Single points, in Gaussian bases, on PBE0-D3(BJ) structures, with shared vibrational and spin–orbit terms. CCSD(T) is in a triple-zeta basis, with MP2's correction to quadruple zeta. A member may never have been made. The check that follows covers only the members that are marked as within it. On 36 measured main-group bond enthalpies (nearly all to H, halogens or alkyls, and none of them to Ga or In), ωB97M-V is off by a mean of 10 kJ/mol (3.1%), and passes the marks that were set beforehand."], "members": [{"member": "SiH3(NHtBu) (Z = H)", "ωB97M-V": 407.6, "PBE0-D3(BJ)": 384.0, "r²SCAN-D4": 370.1, "ωB97M(2)": 408.5, "CCSD(T)": 401.4}, {"member": "SiMe3(NHtBu) (Z = Me)", "ωB97M-V": 433.3, "PBE0-D3(BJ)": 403.5, "r²SCAN-D4": 391.5, "ωB97M(2)": 431.6, "CCSD(T)": 425.9}, {"member": "SiF3(NHtBu) (Z = F)", "ωB97M-V": 481.1, "PBE0-D3(BJ)": 454.8, "r²SCAN-D4": 443.1, "ωB97M(2)": 477.2, "CCSD(T)": 476.7}, {"member": "SiCl3(NHtBu) (Z = Cl)", "ωB97M-V": 443.1, "PBE0-D3(BJ)": 416.2, "r²SCAN-D4": 400.9, "ωB97M(2)": 445.1, "CCSD(T)": 439.2}, {"member": "Si(NHtBu)4 (Z = NHtBu, tert-butylamido)", "ωB97M-V": 441.8, "PBE0-D3(BJ)": 407.6, "r²SCAN-D4": 391.1, "ωB97M(2)": 435.7}, {"member": "Si(NHtBu)(NMe2)3 (Z = NMe2, dimethylamido)", "ωB97M-V": 448.7, "PBE0-D3(BJ)": 416.0, "r²SCAN-D4": 399.6, "ωB97M(2)": 443.9, "CCSD(T)": 439.3}, {"member": "Si(NHtBu)(OMe)3 (Z = OMe, methoxo)", "ωB97M-V": 468.8, "PBE0-D3(BJ)": 438.8, "r²SCAN-D4": 424.9, "ωB97M(2)": 464.7, "CCSD(T)": 462.1}], "agreement": {"margin": 4.0, "all methods": {"on_each_member's_sign": {"agree": 7, "disagree": 0}, "on_each_pair's_order": {"agree": 18, "disagree": 0, "too_close_to_tell": 3}}, "PBE0-D3(BJ) against ωB97M-V": {"on_each_member's_sign": {"agree": 7, "disagree": 0}, "on_each_pair's_order": {"agree": 19, "disagree": 0, "too_close_to_tell": 2}, "mean_difference": -29.1, "mean_absolute_difference_as_percent_of_the_mean_size": 6.5, "mean_absolute_difference_in_changes_between_members_as_percent_of_their_mean_size": 16.0}, "r²SCAN-D4 against ωB97M-V": {"on_each_member's_sign": {"agree": 7, "disagree": 0}, "on_each_pair's_order": {"agree": 18, "disagree": 0, "too_close_to_tell": 3}, "mean_difference": -43.3, "mean_absolute_difference_as_percent_of_the_mean_size": 9.7, "mean_absolute_difference_in_changes_between_members_as_percent_of_their_mean_size": 21.4}, "ωB97M(2) against ωB97M-V": {"on_each_member's_sign": {"agree": 7, "disagree": 0}, "on_each_pair's_order": {"agree": 19, "disagree": 0, "too_close_to_tell": 2}, "mean_difference": -2.53, "mean_absolute_difference_as_percent_of_the_mean_size": 0.8, "mean_absolute_difference_in_changes_between_members_as_percent_of_their_mean_size": 12.8}, "CCSD(T) against ωB97M-V": {"on_each_member's_sign": {"agree": 6, "disagree": 0}, "on_each_pair's_order": {"agree": 14, "disagree": 0, "too_close_to_tell": 1}, "mean_difference": -6.33, "mean_absolute_difference_as_percent_of_the_mean_size": 1.4, "mean_absolute_difference_in_changes_between_members_as_percent_of_their_mean_size": 7.7}}}, {"quantity": "the length of the bond that breaks, in Å", "methods_and_checks": ["Relaxed in PBE0-D3(BJ), in the DFT code. On 33 measured gas-phase bond lengths, PBE0-D3(BJ) is off by a mean of 0.009 Å (0.5%), and passes the marks that were set beforehand."], "members": [{"member": "SiH3(NHtBu) (Z = H)", "PBE0-D3(BJ)": 1.718}, {"member": "SiMe3(NHtBu) (Z = Me)", "PBE0-D3(BJ)": 1.73}, {"member": "SiF3(NHtBu) (Z = F)", "PBE0-D3(BJ)": 1.67}, {"member": "SiCl3(NHtBu) (Z = Cl)", "PBE0-D3(BJ)": 1.68}, {"member": "Si(NHtBu)4 (Z = NHtBu, tert-butylamido)", "PBE0-D3(BJ)": 1.717}, {"member": "Si(NHtBu)(NMe2)3 (Z = NMe2, dimethylamido)", "PBE0-D3(BJ)": 1.716}, {"member": "Si(NHtBu)(OMe)3 (Z = OMe, methoxo)", "PBE0-D3(BJ)": 1.695}]}]}